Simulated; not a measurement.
{"formula": "NaNi(SO4)F·2H2O", "space_group": "P2_1/m", "property": "magnetic ground state among collinear orders", "method": {"name": "r²SCAN+U (U = 2.4 eV on Ni)", "program": "dft", "known_error": "On oxides and halides with a U in our tests, it told rightly whether a magnet has a net moment or is an antiferromagnet in 158 of 184, missed measured ordered moments by 0.3 μB on average, and gave an order to 10 of 11 that really have none. Its competing phases and elements may have used one too. Put on one zero, their energies agreed within 0.13 meV per atom in nine of ten, but about one magnetic run in fifty ended in another state."}, "notes": ["The moments are spins alone, and a site's is that within a sphere whose radius is about 0.4 of its atom's shortest bond.", "In our tests on oxides of divalent Mn or Ni, the gap in r²SCAN with a U was mostly too narrow, by up to 1.8 eV."], "caution": "Some of these results are doubtful; see the notes after them.", "values": {"magnetic_order": "antiferromagnetic", "kind_of_order_is_decided_in_this_method": true, "net_moment_μB_per_formula_unit": 0.0, "site_moments_μB": {"Ni": [1.73, -1.73]}, "list_of_orders": [{"order": "spins opposed in all of the Ni–Ni pairs at 3.62 Å, all at 5.66 Å and all at 7.07 Å", "energy_meV_per_magnetic_atom": -8.9}, {"order": "spins opposed in all of the Ni–Ni pairs at 3.62 Å, none at 5.66 Å and all at 7.07 Å", "energy_meV_per_magnetic_atom": -8.8}, {"order": "the ground state's order (spins opposed in all of the Ni–Ni pairs at 3.62 Å, none at 5.66 Å and none at 7.07 Å)", "energy_meV_per_magnetic_atom": -8.8}, {"order": "spins opposed in all of the Ni–Ni pairs at 3.62 Å, all at 5.66 Å and none at 7.07 Å", "energy_meV_per_magnetic_atom": -8.7}, {"order": "parallel spins", "energy_meV_per_magnetic_atom": 0}]}, "structure": {"cell": {"a": 5.662, "b": 7.239, "c": 7.125, "beta": 114.01}, "sites": [["Na", "2e", 0.3818, 0.25, 0.8109], ["Ni", "2a", 0, 0, 0], ["H", "4f", 0.2922, 0.5915, 0.375], ["H", "4f", 0.42, 0.0722, 0.3058], ["S", "2e", 0.8546, 0.25, 0.304], ["O", "2e", 0.1214, 0.25, 0.4551], ["O", "2e", 0.6715, 0.25, 0.4089], ["O", "4f", 0.2062, 0.5827, 0.8296], ["O", "4f", 0.3288, 0.5454, 0.2609], ["F", "2e", 0.1352, 0.25, 0.9867]], "relaxed_in": "r²SCAN+U (U = 2.4 eV on Ni)", "starting_structure": "a calculated one from the Materials Project"}, "ground_state": {"method": "r²SCAN+U", "program": "dft", "energy_above_hull_meV_per_atom": 0}, "notes_on_the_results": {"notes": ["By their coarse meshes of k-points, the list's energies can be several meV off.", "Spins are opposed in all of the Ni–Ni pairs at 3.62 Å. The spins form alternating (010) layers, 3.6 Å apart.", "This is the lowest state found from 13 collinear starts. The list's distances and energies, per Ni, are from rougher runs with fewer k-points, on the structure relaxed from parallel spins. With the full k-points, and relaxed only where that promised a gain, this state lies 8.8 meV per Ni below parallel spins. Relaxing this order promised next to no gain, so its structure is the one to which the parallel start relaxed. The order that is lowest in the list has no final run to set against this one, so the pattern of the opposed spins is in doubt. The list leaves out further states, from −4.5 up."]}}